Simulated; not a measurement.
{"fragment": "CCCHCC", "formula": "C5H", "face": "RuAl(110)", "about": "Part of a network of reactions for the thermal atomic layer deposition of RuAl on itself. The slab was cut from the crystal at rev-vdW-DF2's lattice (a = 2.993 Å), and is 6.3 Å thick, with its lowest 50% of atoms held and Al and Ru outermost. In rev-vdW-DF2 its surface energy is 42% above that of the lowest face that was tried, (100), at chemical potentials midway between those of the film's equilibria with its two neighbouring solids. In rev-vdW-DF2's tests of this slab with Cl, CO and an adatom, a finer k-mesh than the energies' moved an energy of adsorption by up to 0.007 eV (0.4%), a wider cell (where the site was the same) by 0.01 eV (0.6%), and more held layers by 0.05 eV (2.7%), where the percentages are of those energies' mean size. The clean slab has no moment in rev-vdW-DF2, but r²SCAN+rVV10 has a magnetic state that is 1 meV an atom lower, which isn't used.", "method": "Plane-wave PAW DFT. rev-vdW-DF2 made the structures and vibrations, from starts that learned potentials proposed, and r²SCAN+rVV10, optB88-vdW and RPBE are single points on those structures. optB88-vdW is close kin to rev-vdW-DF2, so their agreement shows little, and RPBE has no dispersion, so it binds large fragments too weakly. A star marks what is adsorbed. Each fragment is alone in its cell on a clean face, where a film that grows is crowded and rough. Energies are electronic, with no zero-point energy unless they say so. The slab is Al32Ru32, with its lowest 32 atoms held, in a cell of 1.01 nm² by 22.5 Å, with a dipole correction. Its k-mesh is 2×2 shifted for structures and 3×3 for energies, which are extrapolated from a Gaussian smearing of 0.2 eV. Each energy had a search for lower electronic states. rev-vdW-DF2's also tested for a magnet, and the other methods have spin only where it found one. Free molecules and solids were relaxed in rev-vdW-DF2 too, in cells and meshes of their own, and each method has one cutoff for them and the slab. Atoms count as bonded within 1.22 times the sum of their covalent radii plus 0.1 Å, and hollows of different stacking aren't told apart. Wavenumbers are with the slab held still, so by the reduced mass the stretch of a bond to one of its atoms is too low, by up to about half where that atom is much the lighter.", "search": "The learned potential PET-MAD relaxed 112 starts, which were made by docking it at random sites. It then tried 96 changes to the lowest. Another learned potential relaxed 144 more starts. DFT relaxed 4 of the proposed structures.", "known_errors": ["Against 9 binding energies of H, O and small molecules on Ru, Rh and Ir, derived from measurements, the mean absolute error was 0.33 eV (29% of the mean size) in rev-vdW-DF2, 0.49 (43%) in r²SCAN+rVV10, 0.33 (29%) in optB88-vdW and 0.29 (25%) in RPBE. In rev-vdW-DF2, all of them were too strong. RPBE's error is mostly that of NH₃ and two alkanes, which it binds too weakly or not at all. In rev-vdW-DF2, 7 differences between them of over 0.2 eV (0.61 on average) were 25% off, and 100% had the right sign. So rev-vdW-DF2 missed our pass mark (0.2 eV and 25%, with differences under 50% off and 85% right in sign). Trends between faces are barely tested. No measured case had a halogen, a precursor or a large ligand, or was on Mo or a compound.", "A random 75 early fragments were searched again, about three times as hard and from another seed. In rev-vdW-DF2 that found a state over 0.1 eV lower (3% of a mean formation energy) in 6 of them, by at most 0.8 eV. The larger ones among them had had about 50 to 65 starts on PET-MAD, where later ones have 112."], "first_starts_that_became_something_else_on_PET-MAD": {"cyclo[C(C)CCCH]*": 1, "CCCCC* + H*": 1}, "formation_energy_eV": {"reaction": "5 CH4(g) → CCCHCC* + 9.5 H2(g)", "rev-vdW-DF2": 6.74, "r²SCAN+rVV10": 7.26, "optB88-vdW": 6.89, "RPBE": 8.37, "range": "1.63 eV, 22% of their mean size (0.52 eV without RPBE)", "signs": "agree"}, "in_rev-vdW-DF2": {"bonded": "C to 1 Al and 2 Ru (×3); C to 1 Ru; C to 2 Al and 1 Ru", "bonds_to_the_slab_Å": {"C1–Al(s)": [1.99], "C1–Ru(s)": [2.04, 2.13], "C2–Ru(s)": [2.12, 2.23], "C2–Al(s)": [2.2], "C3–Ru(s)": [2.38], "C5–Ru(s)": [2.11], "C5–Al(s)": [2.27, 2.55], "C6–Ru(s)": [1.99, 2.08], "C6–Al(s)": [2.13]}, "own_bonds_Å": {"C1–C2": 1.39, "C2–C3": 1.45, "C3–H4": 1.1, "C3–C5": 1.45, "C5–C6": 1.36}, "bader_charge_e": -2.47, "bader_charges_e": {"C1": -0.82, "C2": -0.58, "C3": -0.06, "H4": 0.09, "C5": -0.46, "C6": -0.64}, "work_function_eV": {"clean": 4.91, "with_it": 4.88}, "d_band_centre_of_the_bonded_atoms_when_clean_eV": -0.83, "largest_move_of_a_slab_atom_Å": 0.26, "wavenumbers_cm-1": "243 267 328 353 404 431 467 480 500 548 611 763 930 1059 1235 1351 1427 3028", "poses_and_their_eV_above_it_on_the_structures_mesh": [["C to 1 Al and 2 Ru (×3); C to 1 Ru; C to 2 Al and 1 Ru", 0.0], ["C to 1 Al and 2 Ru (×2); C to 1 Al and 1 Ru (×2)", 0.03], ["C to 1 Al and 2 Ru (×3); C to 1 Ru; C to 1 Al and 1 Ru", 0.15], ["C to 1 Al and 2 Ru (×3); C to 1 Al", 0.19]], "structure_Å": "C1 0.00 0.00 1.33; C2 -0.99 0.97 1.46; C3 -0.82 2.33 1.93; H4 -0.10 2.51 2.73; C5 -1.67 3.43 1.53; C6 -1.62 4.78 1.33; Al(s) 1.29 -0.95 0.14; Ru(s) -1.45 -0.74 0.10; Ru(s) 0.43 1.64 0.03; Al(s) -2.42 1.60 -0.09; Al(s) -0.28 4.04 -0.15; Ru(s) -3.08 4.00 0.06; Ru(s) -1.33 6.35 0.16"}, "run_times": ["a search for a fragment's poses with the learned potential PET-MAD (70 atoms): 294 s on 16 vCPUs (AMD EPYC).", "relaxations with a learned potential, and not DFT (70 atoms): 22 s on one shared H100.", "rev-vdW-DF2 relaxation of a slab, 5 runs (64 to 70 atoms): 22 to 126 s each on 16 vCPUs (AMD EPYC, Intel Xeon).", "rev-vdW-DF2 single point on a slab, with a search for lower electronic states, 4 runs (64 to 70 atoms): 40 to 619 s each on 16 vCPUs (Intel Xeon).", "r²SCAN+rVV10 single point on a slab, with a search for lower electronic states, 2 runs (64 to 70 atoms): 60 to 87 s each on 16 vCPUs (AMD EPYC).", "optB88-vdW single point on a slab, with a search for lower electronic states, 2 runs (64 to 70 atoms): 61 to 119 s each on 16 vCPUs (Intel Xeon).", "RPBE single point on a slab, with a search for lower electronic states, 2 runs (64 to 70 atoms): 22 to 46 s each on 16 vCPUs (Intel Xeon).", "rev-vdW-DF2 force constants of an adsorbate by finite differences in the DFT code (70 atoms): 362 s on 16 vCPUs (AMD EPYC)."]}